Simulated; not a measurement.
{"formula": "BeCdSn2As4", "space_group": "I-4", "property": "point defect", "of": {"defect": "Yb on Cd's site"}, "method": {"name": "r²SCAN+rVV10 supercell at one k-point, searched from several starting structures in PBEsol, corrected for its size, and set against HSE06's band edges", "program": "VASP 6.6.1, with our DFT code for the band edges and the permittivity, and pydefect 0.10.1 for the correction", "known_error": "Levels of a 4f shell weren't checked against measurement, but in r²SCAN Eu's lay 1.1 and 2.9 eV nearer the valence band, in two crystals, than an empirical model of spectra puts them; formation energies were 0.5 eV off for Schottky and Frenkel pairs, nearly all in halides, and a like calculation of neutral oxygen vacancies was 0.8 eV off."}, "notes": ["An electron that might trap itself beside it wasn't sought. Only the nearest neighbours are listed, so longer bonds may be left out.", "The remaining notes are on the crystal's structure and ground state.", "With spin–orbit coupling a gap in r²SCAN+rVV10 is usually too narrow, so it needn't be nearer the real one than the gap without."], "caution": "Some of these results are doubtful; see the notes after them.", "structure": {"cell": {"a": 5.817, "c": 11.733}, "sites": [["Be", "2a", 0, 0, 0], ["Cd", "2c", 0, 0.5, 0.25], ["Sn", "2b", 0, 0, 0.5], ["Sn", "2d", 0, 0.5, 0.75], ["As", "8g", 0.2238, 0.2248, 0.8854]], "relaxed_in": "r²SCAN+rVV10", "starting_structure": "a calculated one from the Open Quantum Materials Database"}, "values": {"stable_charges": null, "transition_levels": null, "formation_energy_with_fermi_level_at_valence_band_top_eV": null, "formation_energy_with_fermi_level_in_mid_gap_eV": null}, "ground_state": {"method": "r²SCAN+rVV10", "program": "our DFT code", "energy_above_hull_meV_per_atom": 22, "magnetic_order": "none"}, "notes_on_the_results": {"notes": ["Charges from +2 to −2 were calculated, in a supercell of 48 atoms whose images lie 10.9 Å apart. There, at one mean-value k-point, away from Γ, VASP relaxed 16 defect structures with PBEsol, and then, with r²SCAN+rVV10, the best at each charge that the defect held. A relaxation stops, often at its first step in the second functional, once it is predicted to gain under 4 meV more in the first or 8 meV in the second, and that gain is counted. One that runs out of steps may have up to 50 meV left. The size correction (after Kumagai and Oba) uses a static permittivity of 13.9 to 14.1 by axis, from our DFT code's perturbation theory with r²SCAN. That functional gives this crystal a direct gap of only 0.51 eV, so the permittivity is a rough one, from a coarse k-mesh that avoids the points of high symmetry.", "The band edges are HSE06's, by our DFT code, 0.8 eV apart. Aligned by the mean electrostatic potential, HSE06's valence-band top lies 0.17 eV below r²SCAN+rVV10's, and its conduction-band bottom 0.19 eV above r²SCAN+rVV10's, whose gap is 0.48 eV with the supercell's settings. These values leave out spin–orbit coupling, which narrows the ground state's gap by 0.10 eV. Unless it is said below, a deep level stays put while those edges move, so its depth changes by that edge's shift.", "The defect's levels aren't settled, since at a charge of −1 and −2 a run didn't finish or didn't settle.", "The study goes on without counting those runs of the defect, so none of the numbers below is settled. That leaves no calculated state at a charge of −1, though one there may be stable. It may lie far lower, so any formation energy below may be far too high, and any charge beyond those that were calculated is a guess. As the Fermi level rises through the gap, the defect's charge goes from +1 to 0. (+1/0) lies 0.17 eV above the valence-band top and 0.67 eV below the conduction-band bottom.", "At a charge of 0, it has 4 As at 2.75 Å, where Cd had 4 As at 2.61 Å. At a charge of +1, with one unpaired electron and 67% of the atoms' spin on one Yb, it has 4 As at 2.74 Å, where Cd had 4 As at 2.61 Å.", "Formation energy, not settled: 1.42 eV with the Fermi level in mid-gap (1.25 eV at the valence-band top and 1.42 eV at the conduction-band bottom), under the conditions of growth that favour the defect most, with chemical potentials, counted from the elements at 0 K, of −2.81 eV for Yb and −0.49 eV for Cd, in equilibrium with solid CdSnAs₂ from the Materials Project, solid SnAs from the Materials Project and solid YbAs from the Materials Project. These energies put the crystal 22 meV per atom above its competing phases of other formulas, which is within the functional's error, so it is taken as level with them, which narrows the chemical potentials' range or fixes them.", "At a charge of +1 the defect can capture an electron from the conduction-band bottom, which frees 0.67 eV. Its luminescence isn't settled, since its levels aren't, so these numbers are only for information. The atoms then move, by 1.3 amu^½ Å in mass-weighted distance, and give 0.04 eV to phonons, so the emission peaks at 0.63 eV. Of that relaxation, 0.02 eV is the correction for the cell's size, mostly for the ions' polarisation beyond it. The motion and its forces are only those within the cell. They relax too little within the cell for the phonons' energy to be told from noise, but by a classical estimate the band is 0.11 eV wide at half its height at 300 K. As it came, that energy is 28 meV, for a Huang–Rhys factor of 1.4, which is only for information. The two states' parabolas cross 2.5 eV up, which is the classical barrier to capture without light. Any error in HSE06's gap passes into these energies.", "At a charge of 0, −1 and −2 at least one starting structure didn't settle, or rearranged the whole cell, and is left out. Where Yb has a partly filled d or f shell, its levels are less sure, since r²SCAN misplaces such a shell. Spin–orbit coupling is left out, though it is strong in the f shell of Yb. Not every starting structure settled in the search for a distortion that traps a hole at a charge of 0, so a lower state at a charge of +1 may have been missed.", "The remaining notes are on the crystal's structure and ground state.", "In r²SCAN+rVV10, a gap as narrow as this crystal's is often half the real one, or less."]}, "run_times": {"this_property": ["Our DFT code, r²SCAN single point, 2 runs (8 atoms): 9 s (4×4×4 k-mesh) and 15 s (200 k-points) on 4 vCPUs (AMD EPYC).", "Our DFT code, r²SCAN single point with band energies, 2 runs (8 atoms, 128 k-points): 10 s (bands at 3 k-points) and 24 s (bands at 97 k-points) on 4 vCPUs (AMD EPYC).", "Our DFT code, HSE06 single point with band energies (8 atoms, 75 k-points, bands at 1 k-point): 44 s on 16 vCPUs (AMD EPYC).", "Our DFT code, r²SCAN single point with band energies (8 atoms, 5×5×5 k-mesh, bands at 4 k-points): 15 s on 4 vCPUs (AMD EPYC).", "Our DFT code, r²SCAN DFPT permittivity and Born charges with their ground state (8 atoms, 4×4×4 k-mesh): 3.2 min on 16 vCPUs (AMD EPYC).", "Our DFT code, r²SCAN DFPT Γ-point phonons with their ground state (8 atoms, 4×4×4 k-mesh): 11 min on 16 vCPUs (AMD EPYC).", "pydefect, finite-size charge corrections, 18 runs: 2 to 3 s each on 4 vCPUs (AMD EPYC), summing to 41 s.", "Its runs, timed or not, include those on the perfect crystal, and any on an element, but not those behind its hull of competing phases."]}}